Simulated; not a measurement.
{"formula": "CaCoO(AsO4)", "space_group": "P2_12_12_1", "property": "relaxed structure and formation energy", "method": {"name": "r²SCAN+U (U = 2.3 eV on Co)", "program": "dft", "known_error": "On oxides and halides with a U in our tests, it missed measured formation enthalpies by 0.03 eV per atom and volumes by 1% on average. Its competing phases and elements may have used any of our builds. Put on one zero, their energies agreed within 0.13 meV per atom in nine of ten, but about one magnetic run in fifty ended in another state."}, "notes": ["A learned potential took the relaxation's first steps, and DFT finished it. No distortion of lower symmetry was looked for, except any that an order of spins or orbitals brings, so the crystal may be unstable against one.", "The hull is built from a list of measured and predicted phases of these elements, in the same method. Most of those were relaxed by a learned potential and then loosely by DFT, which in a few left the potential's cell as it was.", "The energies of the metals with a U, and of O₂, F₂ and Cl₂, each have a shift that is fitted to measured formation enthalpies.", "A label such as O1 counts that element's sites, in the structure's order.", "The formation energy is relative to fcc Ca, Co's fitted energy, black As (not its usual form) and O₂'s fitted energy.", "In our tests on oxides, the gap in r²SCAN with a U missed measured ones by 0.5 eV on average, and was about as often too wide as too narrow.", "r²SCAN+U can choose the wrong magnetic order, or give one to a crystal that really has none."], "caution": "Some of these results are doubtful; see the notes after them.", "structure": {"cell": {"a": 5.807, "b": 7.59, "c": 8.901}, "sites": [["Ca", "4a", 0.0246, 0.1479, 0.1643], ["Co", "4a", 0.2453, 0.2609, 0.5053], ["As", "4a", 0.0181, 0.6093, 0.6905], ["O", "4a", 0.0065, 0.137, 0.427], ["O", "4a", 0.0105, 0.9324, 0.9267], ["O", "4a", 0.0897, 0.7751, 0.5748], ["O", "4a", 0.2376, 0.1357, 0.7202], ["O", "4a", 0.2526, 0.4126, 0.307]], "relaxed_in": "r²SCAN+U (U = 2.3 eV on Co)", "before_relaxation": {"source": "a calculated one from the Alexandria database", "space_group": "P2_12_12_1", "cell": {"a": 5.831, "b": 7.642, "c": 8.962}, "sites": [["Ca", "4a", 0.0252, 0.1541, 0.165], ["Co", "4a", 0.2459, 0.2545, 0.5018], ["As", "4a", 0.0171, 0.5999, 0.6951], ["O", "4a", 0.0019, 0.1363, 0.4256], ["O", "4a", 0.0098, 0.9183, 0.922], ["O", "4a", 0.0865, 0.7662, 0.5759], ["O", "4a", 0.243, 0.1261, 0.7149], ["O", "4a", 0.2478, 0.4152, 0.312]]}}, "values": {"formation_energy_eV_per_atom": -1.966, "energy_above_hull_meV_per_atom": 47, "band_gap_eV": 1.66, "gap_is_direct": true, "least_direct_gap_eV": 1.66, "density_g_per_cm3": 4.3, "volume_Å3_per_atom": 12.26, "magnetic_order": "antiferromagnetic", "kind_of_order_is_decided_in_this_method": false, "net_moment_μB_per_formula_unit": 0.0, "dimensions_of_bonding": 3, "is_polar": false, "nearest_neighbours_Å": {"As–O": 1.68, "Co–O": 1.81, "Ca–O": 2.34}, "neighbours": {"Ca": "8 O at 2.34 to 2.72 Å", "Co": "6 O (2 at 1.81 and 4 at 2.07 to 2.16 Å, the nearest two 173° apart) [CoO₆ octahedron, uneven bonds, angles 81 to 104°]", "As": "4 O (1 at 1.68, 2 at 1.70 and 1 at 1.71 Å) [AsO₄ tetrahedron, angles 104 to 115°]", "O1": "2 Co at 1.81 Å (107° apart) and 1 Ca at 2.34 Å", "O2": "1 As at 1.71 Å, 2 Co at 2.07 and 2.16 Å and 1 Ca at 2.67 Å", "O3": "1 As at 1.68 Å and 2 Ca at 2.43 and 2.45 Å", "O4": "1 As at 1.70 Å, 1 Co at 2.14 Å (As–O–Co 119°) and 2 Ca at 2.56 and 2.60 Å", "O5": "1 As at 1.70 Å, 1 Co at 2.11 Å (As–O–Co 118°) and 2 Ca at 2.42 and 2.72 Å"}, "shortest_distances_of_other_pairs_Å": {"Co–Co": 2.91, "Ca–Co": 3.4}, "lowest_mixture_of_other_formulas": [{"formula": "Ca2As2O7", "space_group": "P-1", "share_of_atoms": 0.688, "formation_energy_eV_per_atom": -2.371, "structure_is_by_analogy": true}, {"formula": "Co3O4", "space_group": "Fd-3m", "share_of_atoms": 0.292, "formation_energy_eV_per_atom": -1.309, "structure_is_from": "the Materials Project"}, {"formula": "O2", "share_of_atoms": 0.021}], "energy_above_that_mixture_meV_per_atom": 47}, "notes_on_the_results": {"notes": ["A state with lower spins lies too close for these few starts to rule it out, so the kind of order isn't decided.", "Through its 8 O, Ca shares edges with 2 Ca, 4 Co and 2 As, and corners with 2 Ca and 3 As. Through its 6 O, Co shares edges with 4 Ca and 2 Co, and corners with 4 As. Through its 4 O, As shares edges with 2 Ca, and corners with 3 Ca and 4 Co.", "No other structure of this formula was found to lie lower.", "Occupations of the d shells' natural orbitals, out of 1 for each spin, with U = 2.3 eV on Co: Co, majority 1.00 × 2, 0.99 × 2, 0.97 and minority 1.00, 0.37, 0.26, 0.21, 0.15.", "The electrons with a U may settle in several states, and this is the lowest that a search found in this cell.", "The band gap is direct, at the zone-boundary point k = (0.5, 0, 0). Here k is in the reciprocal axes of the conventional cell.", "In r²SCAN+U, a start with all its Co switched from high to low spin relaxes to about 374 meV per switched Co above the ground state.", "In r²SCAN+U, a second search of the magnetic orders, which began from 1.8 μB on at least one Co, ends 6.6 meV per atom above the ground state. The balance between spin states depends strongly on the U, so the real crystal may be in another.", "Its competing phases had fewer starts in their searches, so one with Co may have a lower state too, which would raise the energy above the hull."]}, "run_times": {"relaxation_and_ground_state": ["The learned potential PET-OMat, first guess at the structure, which DFT may not use (32 atoms): 9 s on 4 vCPUs (AMD EPYC).", "r²SCAN+U single point, 10 runs (32 atoms): from 20 s (24 k-points, light settings) to 58 s (24 k-points, spin-polarised) on 4 vCPUs (AMD EPYC), summing to 7.0 min.", "r²SCAN+U single point, 24 runs (spin-polarised): from 16 s (32 atoms, 24 k-points, light settings) to 79 s (32 atoms, 120 k-points) on 16 vCPUs (AMD EPYC), summing to 14 min.", "r²SCAN+U search for the lowest filling of the orbitals, 4 runs (32 atoms, 8 k-points, spin-polarised, light settings): 49 s to 6.3 min each on 4 vCPUs (AMD EPYC), summing to 11 min.", "r²SCAN+U search for the lowest filling of the orbitals (32 atoms, 8 k-points, spin-polarised, light settings): 41 s on 16 vCPUs (Intel Xeon).", "r²SCAN+U relaxation, 5 runs (32 atoms): from 24 s (24 k-points, 9 steps) to 63 s (54 k-points, spin-polarised, 7 steps) on 16 vCPUs (AMD EPYC), summing to 3.5 min.", "r²SCAN+U single point (32 atoms, 48 k-points, light settings): 70 s on 4 vCPUs (Intel Xeon).", "r²SCAN+U single point, 23 runs (spin-polarised): from 24 s (32 atoms, 16 k-points, light settings) to 3.1 min (32 atoms, 120 k-points) on 16 vCPUs (Intel Xeon), summing to 34 min.", "r²SCAN+U relaxation, 4 runs (32 atoms, spin-polarised): from 74 s (48 k-points, 2 steps) to 2.6 min (60 k-points, 8 steps) on 16 vCPUs (Intel Xeon), summing to 6.4 min.", "r²SCAN+U relaxation, 3 runs (32 atoms): from 76 s (60 k-points, 2 steps) to 3.4 min (48 k-points, 9 steps) on 4 vCPUs (Intel Xeon), summing to 7.2 min.", "r²SCAN+U single point with band energies, 2 runs (32 atoms, 120 k-points, spin-polarised): 2.2 min (bands at 5 k-points) and 5.3 min (bands at 76 k-points) on 16 vCPUs (Intel Xeon).", "Together these used 19 vCPU-hours."]}}